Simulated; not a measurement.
{"formula": "SrAlSn3", "space_group": "C2/m", "property": "optical response and colour of a metal", "method": {"name": "r²SCAN", "program": "dft", "known_error": "In our tests on 21 metals, its reflectance near 633 nm missed the measured one by 4 percentage points in the median, but by 19 to 28 in copper, TiN and AuAl₂, and in an earlier test by 38 in VN."}, "notes": ["The spectrum is that of independent particles, without local fields or spin–orbit coupling. The free electrons' damping isn't calculated, but taken as 0.1 eV. The transitions between bands are smeared by 0.1 eV, and their lifetimes, which would smooth peaks and dips, are left out.", "A reflectance is a flat surface's at normal incidence, and the colour is that of its mirror reflection in daylight. They and ε are means over polarisations. The film is free-standing and has that mean ε, and the sunlight is AM1.5G. The sphere is far smaller than the wavelength, and a value for a range is a mean over photon energy. The dip is the lowest clear local minimum from 390 to 750 nm, and its place is only rough.", "The lowest plasmon is taken as the first energy at which ε₁ rises through zero with an ε₂ under 2, or under 5 if that zero is sharp. The strongest peak of energy loss can lie far higher. Over 8 eV ε₁ often grazes zero, so the plasmon can be many eV wide, and another zero could have counted. Its energy hasn't been tested against measurement.", "The remaining notes are on the crystal's structure and ground state.", "r²SCAN puts grey tin, the reference for Sn, about 0.1 eV per atom too far below white tin, the metal (against the real difference in Mehl et al., arXiv:2010.07168). So a metal's formation energy can be about 0.1 eV too high for each Sn atom, as our fit to measured intermetallics also finds, with a wide scatter. That changes its energy above the hull only where elemental Sn is a competing phase."], "values": {"unscreened_plasma_energy_of_free_electrons_eV": 4.49, "least_unscreened_plasma_energy_over_polarisations_eV": 2.28, "polarisation_of_plasmon_and_onset": "in the direction in which the crystal conducts best", "lowest_plasmon_eV": 12.35, "interband_onset_eV": null, "reflectance_percent": {"450 nm": 64, "550 nm": 63, "633 nm": 63, "650 nm": 63}, "permittivity_at_633_nm": {"ε1": -4.2, "ε2": 23}, "dip_in_reflectance": {"wavelength_nm": 630, "reflectance_percent": 63}, "interband_ε2": {"0.5 eV": 90, "0.75 eV": 60, "1 eV": 47, "1.25 eV": 34, "1.5 eV": 27, "2 eV": 23, "3 eV": 16, "5 eV": 4.5}, "plasmonic_quality_−ε1/ε2_at_633_nm": 0.18, "colour_CIELAB": {"L*": 84, "a*": 0, "b*": -1, "C*": 1}, "sunlight_absorbed_by_an_opaque_piece_percent": 34, "daylight_through_a_10_nm_film_percent": 19, "width_of_hyperbolic_range_eV": 0.0, "absorption_of_a_small_sphere_in_water_um2_per_um3": {"400 to 700 nm": 11, "700 to 1350 nm": 3.4}, "mean_interband_ε2_from_800_to_2500_nm": 48}, "structure": {"cell": {"a": 16.898, "b": 5.325, "c": 6.727, "beta": 111.55}, "sites": [["Sr", "4i", 0.1481, 0, 0.2688], ["Al", "4i", 0.4927, 0, 0.1903], ["Sn", "4i", 0.0514, 0, 0.7283], ["Sn", "4i", 0.2354, 0, 0.8446], ["Sn", "4i", 0.3695, 0, 0.4019]], "relaxed_in": "r²SCAN", "starting_structure": "a calculated one from the Alexandria database"}, "ground_state": {"method": "r²SCAN", "program": "dft", "energy_above_hull_meV_per_atom": 134, "magnetic_order": "none"}, "notes_on_the_results": {"notes": ["The free electrons' plasma energy is 4.49 eV (6.4 along b, 3.7 at 55° from a and 2.3 at 33° from c). The plasmon is given for light polarised in the direction in which the crystal conducts best. With the transitions between bands, the lowest plasmon lies at 12.35 eV, where that polarisation's ε₁ rises through zero and ε₂, with the free electrons' part, is 0.18.", "For light polarised in the direction in which the crystal conducts best, the ε₂ of the transitions between bands is already over 1 at 0.3 eV, the lowest energy that is looked at, so no onset is given. A clear window, in which it stays under 1 just above the plasmon, is looked for only where the plasmon lies under 5 eV.", "At 633 nm, by axis, ε is −18 + 20i along b, −7.0 + 26i at 56° from a and 13 + 22i at 34° from c. Depending on the polarisation, the reflectance runs from 51 to 74%, a contrast of 23 points.", "The absorption of a small sphere of it in water has no strong, clear peak between 0.5 and 5 eV, but rises to 94 μm² per μm³ by 5 eV. The sphere's plasmon needs ε₁ near −3.5 and a small ε₂.", "From 0.34 eV to 2.86 eV, ε₁ is negative for one polarisation and positive for another. But to count as hyperbolic it has to be larger in size than ε₂ in both, and no such range is 0.05 eV wide. Within that stretch it comes nearest at 1.32 eV, where ε is −43 + 35i along b and 14 + 21i at 32° from a."]}, "run_times": {"this_property": ["r²SCAN single point with independent-particle optics (10 atoms, 243 k-points, 144 bands, k·p interpolation between the k-points): 64 s on 16 vCPUs (Intel Xeon)."]}}